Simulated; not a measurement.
{"material": "Fm-3m TiN(100) on I-42m V₃S(110)", "family": "joints between two conductors", "design": {"substrate": "V3S", "film": "TiN", "fit": 1}, "method": "One abrupt interface between two stoichiometric slabs in vacuum, at 0 K, with the film strained to the substrate. Indices are on the axes of each space group's standard setting. Each crystal was relaxed beforehand in r²SCAN+rVV10 in VASP. The learned potential PET-MAD ranked its faces and endings, and with D3 chose the arrangement, and but for magnetic metals and some other magnets set the film's thinning and inner displacements and each slab's far face, which DFT holds as they are. r²SCAN+rVV10 in our DFT code (PAW, 480 eV, dipole correction) relaxed up to 6 Å on each side of the interface, and the same atoms of each slab alone, for up to three pairs of endings. The values are those of the pair with the highest work of separation less the cost of its two cuts, which is the potential's less what the bare slabs gain in DFT.", "check_against_measurements": {"summary": "The works were compared with published values for 30 pairs. The 6 pairs of solid elements, whose values rest on estimated surface energies, were 0.27 J/m² off (root mean square), but the 24 of a metal on a carbide, nitride or boride, mostly measured as liquid drops and then raised by 28% (the median by which the solid metals' calculated surface energies exceed their liquids' measured surface tensions), were 1.3 J/m² too high on average, and their differences hardly beat predicting none (1.15 against 1.26 J/m²). The work functions of 41 faces, nearly all of elements, were 0.31 eV off, and 0.11 eV too low on average. Works between other compounds, and the distance, are unchecked. About a fifth of the library was added after this comparison: most of its magnets, ordered alloys and semimetals, every crystal of over 24 atoms, and those with Pr, Nd or a noble gas.", "properties": {"work of separation": {"bar": "missed, with an error in a change of 1.18 J/m², against a bar of 0.45 and 1.44 for predicting no change", "least_change_taken_as_resolved": "1.45 J/m²"}, "contact potential": {"bar": "missed, with an error in a change of 0.41 eV, against a bar of 0.30 and 0.82 for predicting no change", "least_change_taken_as_resolved": "0.45 eV"}}}, "warnings": ["Nothing tests how far the two crystals would react in time, or whether this interface could be grown. Other faces, endings or oxygen contents can give very different values."], "substrate": {"formula": "V3S", "space_group": "I-42m", "lattice_lengths_A": [9.382, 9.382, 4.521], "face": "(110)", "cells_in_the_ending": 1, "outer_planes_before_relaxing": "V₃, S₂ at 0.7 Å, V at 1.4 Å, V₄ at 2.7 Å", "on_the_relaxed_bare_face": "each element's outermost atom lies at a depth of 0.0 Å for V and 0.1 Å for S", "bare_work_function_eV": 3.58}, "film": {"formula": "TiN", "space_group": "Fm-3m", "lattice_lengths_A": [4.233, 4.233, 4.233], "face": "(100)", "cells_in_the_ending": 1, "outer_planes_before_relaxing": "TiN, TiN at 2.1 Å", "on_the_relaxed_bare_face": "each element's outermost atom lies at a depth of 0.0 Å for N and 0.2 Å for Ti", "note": "The lattice lengths are the unstrained crystal's, and the bare levels the strained film's.", "bare_work_function_eV": 2.85}, "fit": "10 cells of TiN(100) on 3 of V₃S(110), with [021] along [1-13], in 90.0 Å² and 216 atoms; the film is strained by +1.3% and −0.9% in the plane and +0.1% along its normal", "values": {"work_of_separation_J_per_m2": 2.08, "shortest_distance_across_A": 1.98, "contact_potential_eV": -0.73}, "standard_errors": {}, "definitions": {"work_of_separation_J_per_m2": "The energy to part the interface into two relaxed slabs, with the film still strained.", "shortest_distance_across_A": "The shortest distance between an atom of the substrate and one of the film.", "contact_potential_eV": "The film's work function less the substrate's, on the bare faces that join."}, "search": ["the learned potential PET-MAD, with D3's dispersion, relaxed 32 placings, and has a work of separation of 2.45 J/m² for this one", "V₃S ends, before relaxing and in one cell of its face, in V₃, S₂ at 0.7 Å, V at 1.4 Å, V₄ at 2.7 Å", "TiN ends, before relaxing and in one cell of its face, in TiN, TiN at 2.1 Å"], "other_endings": [], "bonding": "shortest distance across 1.98 Å (N–V, the film's atom first); contacts within 1.17 times their covalent radii and 0.7 Å of both atoms' shortest: N–V 8.9 per nm² at 1.98–2.50 Å, Ti–V 8.9 per nm² at 2.46–3.23 Å, Ti–S 5.6 per nm² at 2.67–2.87 Å", "structure": {"cell_A": [[6.782, 6.634, 0.0], [-6.782, 6.634, 0.0], [0.0, 0.0, 38.4]], "symbols": "V V V S S V V V V V V S S V V V V V V S S V V V V V V S S V V V V V V S S V V V V V V S S V V V V V V S S V V V V V V S S V V V V V V S S V V V V V V S S V V V V V V S S V V V V V V S S V V V Ti N Ti N Ti N Ti N Ti N Ti N Ti N Ti N Ti N Ti N Ti N Ti N Ti N Ti N Ti N Ti N Ti N Ti N Ti N Ti N Ti N Ti N Ti N Ti N Ti N Ti N Ti N Ti N Ti N Ti N Ti N Ti N Ti N Ti N Ti N Ti N Ti N Ti N Ti N Ti N Ti N Ti N Ti N Ti N Ti N Ti N Ti N Ti N Ti N Ti N Ti N Ti N Ti N Ti N Ti N Ti N Ti N Ti N Ti N Ti N", "substrate_atoms": 96, "positions_from_the_learned_potential_A": [[-3.55, 6.63, 7.15], [0.04, 9.06, 7.45], [2.3, 10.84, 7.46], [2.32, 8.5, 7.29], [0.06, 11.4, 7.28], [-5.6, 6.63, 8.25], [1.12, 7.87, 9.49], [-3.4, 5.39, 9.49], [-1.21, 9.22, 9.5], [1.05, 10.67, 9.51], [-1.03, 6.63, 10.72], [0.02, 11.37, 11.45], [2.28, 8.53, 11.44], [2.26, 10.9, 11.85], [0.0, 9.01, 11.85], [1.17, 6.63, 12.13], [-5.61, 6.63, 13.46], [2.26, 9.02, 13.78], [-0.0, 10.92, 13.76], [0.03, 8.54, 14.18], [-4.51, 4.73, 14.21], [-3.35, 6.66, 14.9], [-1.2, 7.9, 16.06], [1.07, 12.11, 16.07], [1.1, 9.34, 16.12], [-3.42, 4.04, 16.18], [1.42, 6.74, 17.49], [-4.72, 4.69, 17.98], [0.03, 8.51, 18.0], [-0.01, 10.64, 18.56], [2.35, 8.95, 18.59], [-1.49, 7.03, 18.74], [5.49, 6.63, 7.15], [2.3, 2.43, 7.45], [-2.22, 10.84, 7.46], [-2.2, 8.5, 7.29], [2.32, 4.76, 7.28], [3.44, 6.63, 8.25], [-3.4, 7.87, 9.49], [-1.14, 12.02, 9.49], [1.06, 2.59, 9.5], [3.31, 4.04, 9.51], [-5.56, 6.63, 10.72], [2.28, 4.74, 11.45], [-2.25, 8.53, 11.44], [-2.26, 10.9, 11.85], [2.26, 2.37, 11.85], [-3.35, 6.63, 12.13], [3.43, 6.63, 13.46], [-2.23, 9.0, 13.74], [2.2, 4.32, 13.79], [-4.5, 8.53, 14.09], [4.47, 4.69, 14.21], [5.7, 6.67, 14.77], [1.05, 1.34, 16.02], [3.42, 5.52, 16.17], [-3.46, 9.43, 15.93], [-1.09, 10.73, 16.05], [-3.54, 6.78, 17.41], [4.79, 4.93, 18.05], [2.07, 2.21, 17.88], [2.61, 4.53, 18.44], [-2.4, 9.23, 17.97], [-5.78, 6.69, 18.63], [0.97, 6.63, 7.15], [-2.22, 2.43, 7.45], [0.04, 4.2, 7.46], [0.06, 1.86, 7.29], [-2.2, 4.76, 7.28], [-1.08, 6.63, 8.25], [-1.14, 1.24, 9.49], [1.12, 5.39, 9.49], [3.32, 9.22, 9.5], [-1.21, 4.04, 9.51], [3.49, 6.63, 10.72], [-2.24, 4.74, 11.45], [0.02, 1.9, 11.44], [0.0, 4.26, 11.85], [-2.26, 2.37, 11.85], [5.69, 6.63, 12.13], [-1.09, 6.63, 13.46], [0.0, 2.39, 13.7], [-2.27, 4.31, 13.77], [4.51, 8.56, 14.12], [-0.03, 4.69, 14.35], [1.2, 6.64, 14.95], [3.4, 7.94, 16.09], [-1.25, 5.55, 16.19], [-1.05, 2.79, 15.86], [1.07, 4.12, 16.35], [5.84, 6.82, 17.1], [-0.13, 5.11, 18.18], [-2.24, 2.54, 17.8], [-2.57, 4.67, 18.7], [-0.08, 2.77, 18.56], [4.27, 7.08, 18.72], [-4.44, 8.71, 31.07], [1.66, 4.07, 31.25], [1.66, 4.07, 29.07], [-4.44, 8.71, 29.09], [-4.44, 8.71, 26.99], [1.66, 4.07, 26.96], [1.66, 4.07, 24.89], [-4.44, 8.71, 24.91], [-4.42, 8.69, 22.84], [1.65, 4.06, 22.83], [1.63, 3.99, 20.83], [-4.42, 8.7, 20.81], [-1.73, 7.39, 31.07], [-2.41, 9.38, 31.25], [-2.41, 9.38, 29.07], [-1.73, 7.39, 29.09], [-1.73, 7.39, 26.99], [-2.41, 9.38, 26.96], [-2.4, 9.38, 24.86], [-1.72, 7.39, 24.86], [-1.72, 7.39, 22.72], [-2.39, 9.38, 22.73], [-2.46, 9.39, 20.67], [-1.67, 7.36, 20.66], [0.98, 6.06, 31.07], [0.31, 8.05, 31.25], [0.3, 8.05, 29.07], [0.98, 6.06, 29.09], [0.98, 6.06, 26.99], [0.31, 8.05, 26.96], [0.31, 8.06, 24.86], [0.98, 6.06, 24.9], [0.98, 6.07, 22.81], [0.31, 8.08, 22.71], [0.33, 8.09, 20.56], [0.95, 6.04, 20.77], [-5.8, 6.06, 31.07], [0.31, 1.42, 31.25], [0.3, 1.42, 29.07], [-5.8, 6.06, 29.09], [-5.8, 6.06, 26.99], [0.31, 1.41, 26.96], [0.3, 1.41, 24.88], [-5.8, 6.05, 24.85], [-5.8, 6.06, 22.71], [0.29, 1.4, 22.81], [0.35, 1.42, 20.78], [-5.78, 6.15, 20.62], [-3.08, 4.73, 31.07], [-3.76, 6.72, 31.25], [-3.76, 6.72, 29.07], [-3.08, 4.73, 29.09], [-3.09, 4.73, 26.99], [-3.76, 6.72, 26.96], [-3.76, 6.72, 24.86], [-3.09, 4.73, 24.85], [-3.07, 4.73, 22.71], [-3.75, 6.71, 22.74], [-3.72, 6.8, 20.63], [-3.01, 4.73, 20.64], [-0.37, 3.4, 31.07], [-1.05, 5.4, 31.25], [-1.05, 5.4, 29.07], [-0.37, 3.4, 29.09], [-0.37, 3.41, 26.99], [-1.05, 5.4, 26.96], [-1.05, 5.4, 24.87], [-0.38, 3.4, 24.88], [-0.4, 3.37, 22.79], [-1.05, 5.39, 22.79], [-0.93, 5.33, 20.76], [-0.34, 3.33, 20.63], [-0.37, 10.04, 31.07], [-1.05, 12.03, 31.25], [-1.05, 12.03, 29.07], [-0.37, 10.04, 29.09], [-0.37, 10.04, 26.99], [-1.05, 12.03, 26.96], [-1.05, 12.03, 24.85], [-0.37, 10.04, 24.84], [-0.37, 10.07, 22.68], [-1.06, 12.03, 22.71], [-1.13, 12.06, 20.61], [-0.34, 10.13, 20.57], [2.34, 8.71, 31.07], [1.66, 10.7, 31.25], [1.66, 10.7, 29.07], [2.34, 8.71, 29.09], [2.34, 8.71, 26.99], [1.66, 10.7, 26.96], [1.66, 10.71, 24.85], [2.34, 8.72, 24.84], [2.32, 8.73, 22.7], [1.67, 10.72, 22.7], [1.73, 10.82, 20.59], [2.32, 8.77, 20.6], [5.05, 7.39, 31.07], [-2.41, 2.74, 31.25], [-2.41, 2.74, 29.07], [5.05, 7.39, 29.09], [5.05, 7.39, 26.99], [-2.41, 2.74, 26.96], [-2.42, 2.74, 24.86], [5.05, 7.38, 24.86], [5.02, 7.37, 22.72], [-2.42, 2.73, 22.71], [-2.38, 2.68, 20.57], [4.94, 7.34, 20.63], [3.7, 4.73, 31.07], [3.02, 6.72, 31.25], [3.02, 6.72, 29.07], [3.7, 4.73, 29.09], [3.69, 4.73, 26.99], [3.02, 6.72, 26.96], [3.01, 6.73, 24.86], [3.7, 4.73, 24.87], [3.69, 4.73, 22.77], [3.0, 6.73, 22.75], [2.83, 6.66, 20.68], [3.58, 4.69, 20.64]], "relaxed_positions_A": [[-3.55, 6.63, 7.15], [0.04, 9.06, 7.45], [2.3, 10.84, 7.46], [2.32, 8.5, 7.29], [0.06, 11.4, 7.28], [-5.6, 6.63, 8.25], [1.12, 7.87, 9.49], [-3.4, 5.39, 9.49], [-1.21, 9.22, 9.5], [1.05, 10.67, 9.51], [-1.03, 6.63, 10.72], [0.02, 11.37, 11.45], [2.28, 8.53, 11.44], [2.26, 10.9, 11.85], [0.0, 9.01, 11.85], [1.17, 6.63, 12.13], [-5.61, 6.63, 13.46], [2.26, 9.02, 13.78], [0.01, 10.9, 13.77], [0.03, 8.56, 14.21], [-4.5, 4.74, 14.21], [-3.33, 6.65, 14.92], [-1.2, 7.87, 16.08], [1.08, 12.11, 16.08], [1.1, 9.34, 16.16], [-3.42, 4.04, 16.17], [1.4, 6.72, 17.46], [-4.67, 4.66, 17.98], [0.05, 8.52, 18.05], [0.01, 10.71, 18.55], [2.37, 8.95, 18.66], [-1.43, 6.97, 18.77], [5.49, 6.63, 7.15], [2.3, 2.43, 7.45], [-2.22, 10.84, 7.46], [-2.2, 8.5, 7.29], [2.32, 4.76, 7.28], [3.44, 6.63, 8.25], [-3.4, 7.87, 9.49], [-1.14, 12.02, 9.49], [1.06, 2.59, 9.5], [3.31, 4.04, 9.51], [-5.56, 6.63, 10.72], [2.28, 4.74, 11.45], [-2.25, 8.53, 11.44], [-2.26, 10.9, 11.85], [2.26, 2.37, 11.85], [-3.35, 6.63, 12.13], [3.43, 6.63, 13.46], [-2.23, 9.01, 13.74], [2.24, 4.29, 13.8], [-4.5, 8.52, 14.12], [4.5, 4.71, 14.22], [5.71, 6.67, 14.81], [1.05, 1.34, 16.05], [3.4, 5.47, 16.2], [-3.43, 9.35, 16.0], [-1.09, 10.7, 16.09], [-3.5, 6.76, 17.45], [4.74, 4.89, 18.11], [2.07, 2.14, 17.95], [2.52, 4.5, 18.43], [-2.41, 9.21, 17.99], [-5.77, 6.65, 18.69], [0.97, 6.63, 7.15], [-2.22, 2.43, 7.45], [0.04, 4.2, 7.46], [0.06, 1.86, 7.29], [-2.2, 4.76, 7.28], [-1.08, 6.63, 8.25], [-1.14, 1.24, 9.49], [1.12, 5.39, 9.49], [3.32, 9.22, 9.5], [-1.21, 4.04, 9.51], [3.49, 6.63, 10.72], [-2.24, 4.74, 11.45], [0.02, 1.9, 11.44], [0.0, 4.26, 11.85], [-2.26, 2.37, 11.85], [5.69, 6.63, 12.13], [-1.09, 6.63, 13.46], [0.01, 2.4, 13.73], [-2.27, 4.29, 13.76], [4.51, 8.56, 14.14], [-0.02, 4.71, 14.3], [1.19, 6.65, 14.96], [3.4, 7.91, 16.11], [-1.22, 5.51, 16.18], [-1.08, 2.79, 15.91], [1.08, 4.07, 16.29], [5.84, 6.75, 17.15], [-0.06, 5.04, 18.18], [-2.25, 2.46, 17.83], [-2.53, 4.64, 18.76], [-0.08, 2.73, 18.59], [4.28, 7.04, 18.81], [-4.46, 8.7, 31.13], [1.65, 4.06, 31.31], [1.65, 4.06, 29.13], [-4.46, 8.7, 29.15], [-4.46, 8.7, 27.05], [1.65, 4.06, 27.02], [1.65, 4.05, 24.94], [-4.45, 8.7, 24.97], [-4.42, 8.68, 22.91], [1.64, 4.05, 22.88], [1.6, 3.98, 20.88], [-4.43, 8.69, 20.85], [-1.74, 7.37, 31.13], [-2.42, 9.37, 31.31], [-2.42, 9.36, 29.13], [-1.74, 7.37, 29.15], [-1.75, 7.38, 27.05], [-2.42, 9.36, 27.02], [-2.41, 9.37, 24.91], [-1.74, 7.38, 24.93], [-1.73, 7.38, 22.78], [-2.41, 9.37, 22.79], [-2.49, 9.4, 20.75], [-1.67, 7.35, 20.7], [0.97, 6.05, 31.13], [0.29, 8.04, 31.31], [0.29, 8.04, 29.13], [0.97, 6.05, 29.15], [0.97, 6.05, 27.05], [0.29, 8.04, 27.02], [0.3, 8.06, 24.92], [0.97, 6.06, 24.97], [0.96, 6.06, 22.89], [0.29, 8.06, 22.78], [0.3, 8.09, 20.67], [0.94, 6.03, 20.82], [-5.81, 6.05, 31.13], [0.29, 1.4, 31.31], [0.29, 1.4, 29.13], [-5.81, 6.05, 29.15], [-5.81, 6.05, 27.05], [0.29, 1.4, 27.02], [0.29, 1.39, 24.93], [-5.81, 6.04, 24.92], [-5.81, 6.04, 22.78], [0.28, 1.39, 22.87], [0.37, 1.42, 20.87], [-5.77, 6.14, 20.67], [-3.1, 4.72, 31.13], [-3.78, 6.71, 31.31], [-3.78, 6.71, 29.13], [-3.1, 4.72, 29.15], [-3.1, 4.72, 27.05], [-3.78, 6.71, 27.02], [-3.78, 6.7, 24.93], [-3.1, 4.72, 24.92], [-3.09, 4.72, 22.77], [-3.76, 6.71, 22.8], [-3.71, 6.78, 20.68], [-3.01, 4.72, 20.69], [-0.39, 3.39, 31.13], [-1.06, 5.38, 31.31], [-1.07, 5.38, 29.13], [-0.39, 3.39, 29.15], [-0.39, 3.39, 27.05], [-1.07, 5.38, 27.02], [-1.07, 5.39, 24.92], [-0.4, 3.39, 24.95], [-0.42, 3.36, 22.86], [-1.07, 5.38, 22.86], [-0.95, 5.32, 20.86], [-0.36, 3.31, 20.69], [-0.39, 10.03, 31.13], [-1.06, 12.02, 31.31], [-1.07, 12.02, 29.13], [-0.39, 10.03, 29.15], [-0.39, 10.03, 27.05], [-1.07, 12.02, 27.02], [-1.07, 12.01, 24.9], [-0.39, 10.04, 24.92], [-0.38, 10.06, 22.78], [-1.07, 12.03, 22.79], [-1.12, 12.05, 20.72], [-0.37, 10.11, 20.64], [2.33, 8.7, 31.13], [1.65, 10.69, 31.31], [1.65, 10.69, 29.13], [2.33, 8.7, 29.15], [2.32, 8.7, 27.05], [1.65, 10.69, 27.02], [1.64, 10.69, 24.92], [2.32, 8.71, 24.91], [2.31, 8.73, 22.75], [1.65, 10.71, 22.77], [1.7, 10.79, 20.65], [2.3, 8.75, 20.66], [5.04, 7.37, 31.13], [-2.42, 2.73, 31.31], [-2.42, 2.73, 29.13], [5.04, 7.37, 29.15], [5.04, 7.38, 27.05], [-2.42, 2.73, 27.02], [-2.44, 2.73, 24.93], [5.03, 7.37, 24.93], [5.0, 7.36, 22.78], [-2.43, 2.72, 22.79], [-2.38, 2.66, 20.69], [4.93, 7.32, 20.69], [3.68, 4.72, 31.13], [3.01, 6.71, 31.31], [3.0, 6.71, 29.13], [3.68, 4.72, 29.15], [3.68, 4.72, 27.05], [3.0, 6.71, 27.02], [3.0, 6.72, 24.92], [3.68, 4.72, 24.95], [3.67, 4.73, 22.85], [2.98, 6.71, 22.82], [2.81, 6.64, 20.75], [3.57, 4.68, 20.7]], "largest_force_eV_per_A": 0.077}, "run_times": ["structure search with the learned potential PET-MAD and D3 (216 atoms): 362 s on 16 vCPUs (AMD EPYC).", "r²SCAN+rVV10 relaxation of a slab in our DFT code, 3 runs (96 to 216 atoms): 96 to 1,216 s each on 16 vCPUs (Intel Xeon).", "r²SCAN+rVV10 single point of a slab in our DFT code (216 atoms): 269 s on 60 vCPUs (AMD EPYC).", "r²SCAN+rVV10 single point of a slab in our DFT code, 2 runs (96 to 120 atoms): 223 to 235 s each on 16 vCPUs (Intel Xeon)."]}